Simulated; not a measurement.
{"formula": "Sr5Bi2As", "space_group": "Pnma", "property": "Bader charges", "method": {"name": "r²SCAN+rVV10, with Bader's analysis of the density", "program": "our DFT code", "known_error": "In our tests on over 100 crystals, our DFT code's and VASP's mean charges of an element differed by 0.01 e in the median, and by about 0.3 e at most, in perchlorates, where our DFT code's match a calculation with all the electrons."}, "notes": ["Sites are numbered by element in the order of the structure's list, and are given only where an element's atoms differ by 0.05 e or more.", "A Bader charge is not an oxidation state: in a salt it's usually smaller, and in an alloy it also counts how the atoms share the space.", "Our own script averages the atoms' charges, and gives any maximum of the density on a bond between two like atoms of a non-metal or metalloid to those atoms.", "The values leave out spin–orbit coupling.", "The remaining notes are on the crystal's structure and ground state.", "Without spin–orbit coupling, the gap in r²SCAN+rVV10 of a compound of Pb, Bi or Po can be far wider than the real one, as it is in PbTe and Bi₂Te₃.", "r²SCAN+rVV10 can choose the wrong magnetic order, or give one to a crystal that really has none."], "caution": "The crystal's structure or ground state is in some doubt; see the notes after the results.", "values": {"mean_charges_e": {"Sr": 1.3, "Bi": -2.05, "As": -2.1}, "charges_of_unlike_sites_e": {"Sr1": 1.25, "Sr2": 1.37, "Sr3": 1.33, "Sr4": 1.28}, "mean_basin_volumes_Å3": {"Sr": 23.0, "Bi": 58.8, "As": 47.7}, "electrons_outside_the_atoms_per_formula_unit": 0.3}, "structure": {"cell": {"a": 13.241, "b": 9.928, "c": 8.699}, "sites": [["Sr", "4c", 0.0022, 0.25, 0.0438], ["Sr", "4c", 0.2147, 0.25, 0.3339], ["Sr", "4c", 0.2969, 0.25, 0.8623], ["Sr", "8d", 0.0727, 0.0372, 0.6851], ["Bi", "8d", 0.1714, 0.5109, 0.0687], ["As", "4c", 0.4855, 0.25, 0.0751]], "relaxed_in": "r²SCAN+rVV10", "starting_structure": "a calculated one from the Alexandria database"}, "ground_state": {"method": "r²SCAN+rVV10", "program": "our DFT code", "energy_above_hull_meV_per_atom": 0, "magnetic_order": "ferromagnetic", "kind_of_order_is_decided_in_this_method": false}, "notes_on_the_results": {"notes": ["The density has maxima away from the nuclei, whose 0.30 electrons per formula unit belong to no atom.", "The remaining notes are on the crystal's structure and ground state.", "The magnetic order is undecided, since a rougher run with opposed spins, which are slight within the atomic spheres, ended near or below parallel spins and wasn't followed up.", "The ground state's band edges weren't searched for again with spin–orbit coupling, so its gap with that may be too wide."]}, "run_times": {"this_property": ["Our DFT code, r²SCAN+rVV10 single point with Bader charges (32 atoms, 36 k-points, spin-polarised): 2.7 min on 16 vCPUs (Intel Xeon)."]}}